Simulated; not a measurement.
{"formula": "Co2VGa", "space_group": "Fm-3m", "property": "relaxed structure and ground state", "method": {"name": "rev-vdW-DF2", "program": "VASP 6.6.1", "in_general": "The crystal is relaxed with density functional theory in VASP, a plane-wave PAW code, using rev-vdW-DF2, a nonlocal van der Waals functional, with spin. DFT starts from a learned potential's guess (PET-MAD or PET-OMat) where that lies near the starting structure, and from the starting structure too where the guess goes far. A few collinear magnetic orders are tried wherever a moment survives, and the relaxation keeps the starting symmetry unless such an order lowers it. All this is at 0 K, for perfectly ordered crystals, without zero-point energy, spin–orbit coupling or a Hubbard U. VASP gives the energies, forces and stresses, and our own optimiser moves the atoms and the cell, with the stress corrected for the finite cutoff.", "caveats": ["This functional's exchange is a GGA's, which makes a magnetic insulator's gap far too narrow, or closes it. In our test rev-vdW-DF2 gave NiCl₂ 1.0 eV, where HSE06 gave 4.2."]}, "notes": ["This functional's exchange is a GGA's, which makes a magnetic insulator's gap far too narrow, or closes it. In our test rev-vdW-DF2 gave NiCl₂ 1.0 eV, where HSE06 gave 4.2."], "structure": {"cell": {"a": 5.726}, "sites": [["Co", "8c", 0.25, 0.25, 0.25], ["V", "4a", 0, 0, 0], ["Ga", "4b", 0.5, 0.5, 0.5]], "relaxed_in": "rev-vdW-DF2", "starting_structure": "a measured one from the Crystallography Open Database", "before_relaxation": {"space_group": "Fm-3m", "cell": {"a": 5.782}, "sites": [["Co", "8c", 0.25, 0.25, 0.25], ["V", "4a", 0, 0, 0], ["Ga", "4b", 0.5, 0.5, 0.5]]}}, "values": {"volume_Å3_per_atom": 11.73, "density_g_per_cm3": 8.44, "formation_energy_eV_per_atom": -0.302, "band_gap_eV": 0.0, "magnetic_order": "ferromagnetic", "net_spin_moment_μB_per_formula_unit": 2.0, "largest_atomic_spin_moment_μB": 0.92}, "measured": ["Measured at an unlisted temperature: a = 5.782 Å (Dopovidi Akademii Nauk Ukrains'koi RSR, page 1329, 1962; COD 1524871). The relaxed volume is 2.9% smaller."], "notes_on_the_results": {"notes": ["Relaxed Co₂VGa: space group Fm-3m, 4 atoms in the primitive cell, 11.73 Å³ per atom, 8.44 g/cm³", "Neighbours: Co has 4 Ga at 2.48 Å, 4 V at 2.48 Å and 6 Co at 2.86 Å. V has 8 Co at 2.48 Å and 6 Ga at 2.86 Å. Ga has 8 Co at 2.48 Å and 6 V at 2.86 Å.", "Formation energy: −0.302 eV per atom, from ferromagnetic hcp Co (space group P6_3/mmc), bcc V (space group Im-3m) and α-Ga (space group Cmce).", "Magnetism: ferromagnetic, with a net moment of 2.00 μB per formula unit (μ₀M = 0.496 T). The moments within atomic spheres, whose radii are about 0.4 of each atom's shortest bond and so grow with it, are Co 0.92, V 0.21 μB.", "This is the lowest state found from eight collinear starts. On the structure relaxed from parallel spins, rougher runs with fewer k-points give the states these energies in meV per Co, by the share of Co–Co pairs that are opposed: parallel, 0; 1/6 at 2.86 Å, +43; half at 2.86 Å, +66; 2/3 at 2.86 Å, +67. With each relaxed and with the full k-points, the best other state of short period lies 63 meV per Co higher. An order that turns over less often, as with two layers up and two down, or unevenly, as with one spin in four, lies closer to parallel spins, at +43 meV per Co in the rougher runs, but isn't counted as the best other state. The list leaves out further states, from +70 up.", "Band gap (rev-vdW-DF2): none, so it is a metal. The density of states at the Fermi level, averaged over about 0.1 eV, is 0.43 per eV per atom. Its spin polarisation is 98%, in favour of the majority spin. It is on the verge of being a half-metal, and isn't counted as one: the minority spin has a gap of 0.19 eV, with the Fermi level within 0.05 eV of its upper edge."]}, "run_times": {"this_calculation": ["VASP, rev-vdW-DF2 single point, 9 runs: from 21 s (4 atoms, 5×5×5 k-mesh, spin-polarised, light settings) to 1.9 min (8 atoms, 256 k-points, spin-polarised, light settings) on 16 vCPUs, summing to 11 min.", "VASP, rev-vdW-DF2 single point (16 atoms, 128 k-points, spin-polarised, light settings): 3.3 min on 32 vCPUs (AMD EPYC).", "The learned potential PET-OMat, finite-difference Hessian to precondition DFT's relaxation, 7 runs: from 10 s to 11 s (both of those: 4 atoms) on 4 vCPUs (AMD EPYC), summing to 75 s.", "VASP, rev-vdW-DF2 relaxation, 7 runs: from 56 s (4 atoms, 432 k-points, spin-polarised, 2 steps) to 16 min (8 atoms, 216 k-points, spin-polarised, 10 steps) on 16 vCPUs, summing to 50 min.", "VASP, rev-vdW-DF2 single point with band energies (4 atoms, 13×13×13 k-mesh, bands at 107 k-points, spin-polarised): 71 s on 16 vCPUs (AMD EPYC).", "Together these used 19 vCPU-hours."]}}